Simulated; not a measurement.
{"material": "Fm-3m Pd(100) on P4₂/mnm CoGa₃(001)", "family": "joints between two conductors", "design": {"substrate": "CoGa3", "film": "Pd", "fit": 1}, "method": "One abrupt interface between two stoichiometric slabs in vacuum, at 0 K, with the film strained to the substrate. Indices are on the axes of each space group's standard setting. Each crystal was relaxed beforehand in r²SCAN+rVV10 in VASP. The learned potential PET-MAD ranked its faces and endings, and with D3 chose the arrangement, and but for magnetic metals and some other magnets set the film's thinning and inner displacements and each slab's far face, which DFT holds as they are. r²SCAN+rVV10 in our DFT code (PAW, 480 eV, dipole correction) relaxed up to 6 Å on each side of the interface, and the same atoms of each slab alone, for up to three pairs of endings. The values are those of the pair with the highest work of separation less the cost of its two cuts, which is the potential's less what the bare slabs gain in DFT.", "check_against_measurements": {"summary": "The works were compared with published values for 30 pairs. The 6 pairs of solid elements, whose values rest on estimated surface energies, were 0.27 J/m² off (root mean square), but the 24 of a metal on a carbide, nitride or boride, mostly measured as liquid drops and then raised by 28% (the median by which the solid metals' calculated surface energies exceed their liquids' measured surface tensions), were 1.3 J/m² too high on average, and their differences hardly beat predicting none (1.15 against 1.26 J/m²). The work functions of 41 faces, nearly all of elements, were 0.31 eV off, and 0.11 eV too low on average. Works between other compounds, and the distance, are unchecked. About a fifth of the library was added after this comparison: most of its magnets, ordered alloys and semimetals, every crystal of over 24 atoms, and those with Pr, Nd or a noble gas.", "properties": {"work of separation": {"bar": "missed, with an error in a change of 1.18 J/m², against a bar of 0.45 and 1.44 for predicting no change", "least_change_taken_as_resolved": "1.45 J/m²"}, "contact potential": {"bar": "missed, with an error in a change of 0.41 eV, against a bar of 0.30 and 0.82 for predicting no change", "least_change_taken_as_resolved": "0.45 eV"}}}, "warnings": ["Nothing tests how far the two crystals would react in time, or whether this interface could be grown. Other faces, endings or oxygen contents can give very different values."], "substrate": {"formula": "CoGa3", "space_group": "P4_2/mnm", "lattice_lengths_A": [6.161, 6.161, 6.355], "face": "(001)", "cells_in_the_ending": 1, "outer_planes_before_relaxing": "Ga₄, Co₂Ga₂ at 1.6 Å", "on_the_relaxed_bare_face": "each element's outermost atom lies at a depth of 0.0 Å for Ga and 1.4 Å for Co", "bare_work_function_eV": 4.15}, "film": {"formula": "Pd", "space_group": "Fm-3m", "lattice_lengths_A": [3.897, 3.897, 3.897], "face": "(100)", "cells_in_the_ending": 1, "outer_planes_before_relaxing": "Pd, Pd at 1.9 Å", "note": "The lattice lengths are the unstrained crystal's, and the bare levels the strained film's.", "bare_work_function_eV": 5.18}, "fit": "5 cells of Pd(100) on 1 of CoGa₃(001), with [031] along [100], in 38.0 Å² and 62 atoms; the film is strained by +0.0% and +0.0% in the plane and +0.2% along its normal", "values": {"work_of_separation_J_per_m2": 4.56, "shortest_distance_across_A": 2.43, "contact_potential_eV": 1.03}, "standard_errors": {}, "definitions": {"work_of_separation_J_per_m2": "The energy to part the interface into two relaxed slabs, with the film still strained.", "shortest_distance_across_A": "The shortest distance between an atom of the substrate and one of the film.", "contact_potential_eV": "The film's work function less the substrate's, on the bare faces that join."}, "search": ["the learned potential PET-MAD, with D3's dispersion, relaxed 32 placings of 3 pairs of endings, and has a work of separation of 4.57 J/m² for this one", "CoGa₃ ends, before relaxing and in one cell of its face, in Ga₄, Co₂Ga₂ at 1.6 Å"], "other_endings": ["in the same DFT with CoGa₃ ending in Ga₂, Co₂Ga₂ at 1.6 Å (the cut goes through a plane of Ga₄, and leaves it partly filled, with Ga₂), which ranks 0.31 J/m² behind: contact potential +1.01 eV and work of separation 4.23 J/m², with a bare work function of 4.17 eV for CoGa₃ and Pd–Ga nearest across (its joined cell's furthest atom, of Ga, moved 0.94 Å)", "in the same DFT with CoGa₃ ending in Co₂Ga₂, Ga₄ at 1.6 Å, which ranks 0.76 J/m² behind: contact potential +0.49 eV and work of separation 3.82 J/m², with a bare work function of 4.69 eV for CoGa₃ and Pd–Ga nearest across (its joined cell's furthest atom, of Ga, moved 1.47 Å; less sure, for a rearranged joined cell)"], "bonding": "shortest distance across 2.43 Å (Pd–Ga, the film's atom first); contacts within 1.17 times their covalent radii and 0.7 Å of both atoms' shortest: Pd–Ga 42.2 per nm² at 2.43–2.66 Å", "structure": {"cell_A": [[6.161, 0.0, 0.0], [0.0, 6.161, 0.0], [0.0, 0.0, 35.84]], "symbols": "Co Co Ga Ga Ga Ga Ga Ga Co Co Ga Ga Ga Ga Ga Ga Co Co Ga Ga Ga Ga Ga Ga Co Co Ga Ga Ga Ga Ga Ga Pd Pd Pd Pd Pd Pd Pd Pd Pd Pd Pd Pd Pd Pd Pd Pd Pd Pd Pd Pd Pd Pd Pd Pd Pd Pd Pd Pd Pd Pd", "substrate_atoms": 32, "positions_from_the_learned_potential_A": [[5.24, 5.24, 6.96], [0.91, 0.92, 6.97], [0.01, 3.08, 6.58], [3.07, 6.16, 6.59], [1.01, 5.15, 8.29], [5.14, 1.02, 8.27], [4.02, 4.02, 8.43], [2.15, 2.14, 8.42], [4.03, 2.13, 10.02], [2.13, 4.03, 10.02], [0.0, 3.07, 9.94], [3.08, 6.16, 9.94], [2.15, 2.15, 11.55], [4.01, 4.01, 11.55], [5.23, 0.93, 11.63], [0.93, 5.23, 11.63], [5.21, 5.21, 13.18], [0.96, 0.96, 13.19], [6.16, 3.08, 13.21], [3.08, 6.16, 13.1], [1.03, 5.3, 14.72], [5.12, 0.87, 14.71], [3.96, 4.16, 14.87], [2.21, 2.01, 14.86], [4.03, 2.11, 16.32], [2.14, 4.06, 16.32], [0.01, 3.08, 16.07], [3.09, 0.0, 17.23], [1.93, 2.36, 17.92], [4.24, 3.81, 17.93], [5.51, 1.21, 17.94], [0.65, 4.96, 17.93], [0.62, 4.93, 29.26], [1.23, 0.62, 27.34], [0.62, 4.93, 25.41], [1.24, 0.62, 23.47], [0.62, 4.95, 21.53], [1.26, 0.62, 19.48], [1.85, 2.47, 29.26], [2.47, 4.32, 27.34], [1.85, 2.47, 25.41], [2.47, 4.32, 23.47], [1.85, 2.47, 21.54], [2.46, 4.34, 19.53], [4.31, 3.7, 29.26], [4.93, 5.55, 27.34], [4.32, 3.7, 25.41], [4.93, 5.55, 23.47], [4.32, 3.71, 21.53], [4.91, 5.55, 19.48], [5.55, 1.24, 29.26], [0.0, 3.09, 27.34], [5.55, 1.24, 25.41], [0.0, 3.09, 23.47], [5.55, 1.22, 21.53], [0.01, 3.09, 19.57], [3.08, 0.01, 29.26], [3.7, 1.85, 27.34], [3.08, 0.01, 25.41], [3.7, 1.85, 23.47], [3.08, 0.0, 21.53], [3.71, 1.84, 19.55]], "relaxed_positions_A": [[5.24, 5.24, 6.96], [0.91, 0.92, 6.97], [0.01, 3.08, 6.58], [3.07, 6.16, 6.59], [1.01, 5.15, 8.29], [5.14, 1.02, 8.27], [4.02, 4.02, 8.43], [2.15, 2.14, 8.42], [4.03, 2.13, 10.02], [2.13, 4.03, 10.02], [0.0, 3.07, 9.94], [3.08, 6.16, 9.94], [2.15, 2.15, 11.55], [4.01, 4.01, 11.55], [5.23, 0.93, 11.63], [0.93, 5.23, 11.63], [5.2, 5.2, 13.18], [0.96, 0.96, 13.18], [6.16, 3.08, 13.22], [3.08, 6.16, 13.18], [1.01, 5.27, 14.7], [5.15, 0.9, 14.7], [3.98, 4.13, 14.87], [2.19, 2.04, 14.86], [4.02, 2.11, 16.31], [2.14, 4.06, 16.31], [0.0, 3.08, 16.13], [3.08, 0.0, 17.06], [1.96, 2.35, 17.93], [4.2, 3.82, 17.93], [5.49, 1.2, 17.96], [0.67, 4.97, 17.96], [0.62, 4.94, 29.32], [1.23, 0.62, 27.4], [0.62, 4.94, 25.47], [1.23, 0.63, 23.53], [0.61, 4.95, 21.57], [1.27, 0.63, 19.5], [1.85, 2.47, 29.32], [2.47, 4.32, 27.4], [1.85, 2.47, 25.47], [2.47, 4.32, 23.53], [1.84, 2.46, 21.58], [2.44, 4.32, 19.61], [4.31, 3.7, 29.32], [4.93, 5.55, 27.4], [4.31, 3.7, 25.47], [4.93, 5.55, 23.53], [4.32, 3.71, 21.58], [4.89, 5.54, 19.5], [5.54, 1.24, 29.32], [0.0, 3.09, 27.4], [5.55, 1.24, 25.47], [0.0, 3.09, 23.53], [5.55, 1.22, 21.57], [0.0, 3.09, 19.58], [3.08, 0.01, 29.32], [3.7, 1.85, 27.4], [3.08, 0.01, 25.47], [3.7, 1.85, 23.53], [3.08, 0.01, 21.56], [3.72, 1.85, 19.61]], "largest_force_eV_per_A": 0.018}, "run_times": ["structure search with the learned potential PET-MAD and D3 (62 atoms): 179 s on 16 vCPUs (AMD EPYC).", "r²SCAN+rVV10 relaxation of a slab in our DFT code, 7 runs (30 to 62 atoms): 24 to 239 s each on 16 vCPUs (AMD EPYC, Intel Xeon).", "r²SCAN+rVV10 single point of a slab in our DFT code, 7 runs (30 to 62 atoms): 35 to 275 s each on 16 vCPUs (AMD EPYC, Intel Xeon)."]}